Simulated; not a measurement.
{"formula": "ScPd2Sn", "space_group": "Fm-3m", "property": "Raman spectrum", "method": {"name": "harmonic modes at Γ, from force constants by perturbation theory in r²SCAN", "program": "The DFT code, with our own scripts for the modes and their symmetries", "known_error": "In our tests on 8 metals, half of 23 measured Raman lines were met within 2.1%, but three were 13 to 15% off."}, "notes": ["The lines' areas aren't calculated.", "The k-points can move a metal's low modes far: in our tests a denser mesh raised one by half in one metal, and made a large imaginary one real in another.", "The values leave out spin–orbit coupling."], "caution": "Some of these results are doubtful; see the notes after them.", "values": {"lines_allowed_by_symmetry": 1, "strongest_line_cm-1": 73, "strongest_line_percent_of_area": null, "strongest_line_efficiency_1e-9_per_cm_per_sr": null, "total_efficiency_1e-9_per_cm_per_sr": null, "lines": [{"frequency_cm-1": 73, "symmetry": "T2g", "kinetic_energy_and_motion": "Pd 100%"}], "optical_modes_by_where_symmetry_allows_them": {"Raman": "T2g", "infrared": "2T1u"}}, "structure": {"cell": {"a": 6.539}, "sites": [["Sc", "4a", 0, 0, 0], ["Pd", "8c", 0.25, 0.25, 0.25], ["Sn", "4b", 0.5, 0.5, 0.5]], "relaxed_in": "r²SCAN", "starting_structure": "a measured one from the Crystallography Open Database"}, "ground_state": {"method": "r²SCAN", "program": "dft", "energy_above_hull_meV_per_atom": 0, "magnetic_order": "none"}, "notes_on_the_results": {"notes": ["In r²SCAN the crystal has no gap, so any laser would be in resonance.", "A separate calculation of its harmonic spectrum, by frozen waves, found no imaginary mode at its own wavevectors."]}, "run_times": {"this_property": ["r²SCAN DFPT Γ-point phonons with their ground state (4 atoms, 14×14×14 k-mesh): 2.1 min on 16 vCPUs (AMD EPYC)."]}}